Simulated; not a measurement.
{"formula": "Tl2VSe2F", "space_group": "P2_1/m", "property": "orbital make-up of the electronic states", "method": {"name": "r²SCAN, with Löwdin's projections of the states", "program": "our DFT code", "known_error": "In our tests on 61 crystals, our DFT code and VASP agreed within 0.05 eV on a centre and 1 point on a share nine times in ten, but another choice of orbitals often changes a share by 10 to 60% of itself, and typically moves a centre by 0.1 eV, or by 0.3 for an early metal's d and 0.7 for a metal's p."}, "notes": ["Our DFT code projects the states on free atoms' orbitals, made orthogonal by Löwdin's method, and our own script averages over energy, so counts and shares are approximate.", "A shell's centre is the mean energy of the middle 80% of its filled states, over all its element's atoms, and its marks are the means around their 10% and 90% points. Its count includes its share of the bonds, so a formally empty shell has one too.", "What a shell has below the lowest energy that is counted, as in the 2s bands of N, O and F, is left out, so its count can be short.", "Energies are from the valence-band top, and states are counted down to −12 eV, or −17 for Tl 6s. A shell may have gaps between its marks, so its centre is a mean and needn't be a level. Weight in a distant band can pull a mark far out, and the centre too.", "The shares of the highest filled and the lowest empty state are means over any states that are degenerate with them. Those within 0.3 eV can differ, since a flatter band nearby can outweigh that state.", "The rest of the states lies in shells that aren't named, such as most elements' outer s, or in no orbital, as between the atoms. Most metals' empty p shells aren't projected on, so their neighbours' counts and shares take in part of that weight.", "These states are calculated without spin–orbit coupling, which would split Se 4p and Tl 6p.", "The remaining notes are on the crystal's structure and ground state.", "r²SCAN can choose the wrong magnetic order, or give one to a crystal that really has none."], "caution": "The crystal's structure or ground state is in some doubt; see the notes after the results.", "values": {"filled_shells": {"Tl 6s": {"electrons_per_atom": 1.7, "centre_eV": -5.12, "lower_mark_eV": -7.2, "upper_mark_eV": -2.1}, "Tl 6p": {"electrons_per_atom": 0.7, "centre_eV": -4.41, "lower_mark_eV": -7.0, "upper_mark_eV": -1.5}, "V 3d": {"electrons_per_atom": 3.6, "centre_eV": -1.55, "lower_mark_eV": -3.6, "upper_mark_eV": -0.3}, "Se 4p": {"electrons_per_atom": 4.6, "centre_eV": -2.88, "lower_mark_eV": -4.9, "upper_mark_eV": -1.1}, "F 2p": {"electrons_per_atom": 5.6, "centre_eV": -4.92, "lower_mark_eV": -6.7, "upper_mark_eV": -3.4}}, "shares_within_0.3_eV_of_the_valence_band_top_percent": {"V 3d": 62, "Se 4p": 28, "Tl 6p": 4, "Tl 6s": 3, "F 2p": 1, "the rest": 2}, "shares_within_0.3_eV_of_the_conduction_band_bottom_percent": {"V 3d": 69, "Se 4p": 21, "Tl 6p": 7, "Tl 6s": 1, "the rest": 2}, "shares_of_the_highest_filled_state_percent": {"V 3d": 45, "Se 4p": 41, "Tl 6s": 10, "F 2p": 2, "Tl 6p": 2, "the rest": 1}, "shares_of_the_lowest_empty_state_percent": {"V 3d": 73, "Se 4p": 22, "Tl 6p": 4, "the rest": 1}, "other_spins_edge_below_the_valence_band_top_eV": 0.28, "other_spins_edge_above_the_conduction_band_bottom_eV": 0.5, "top_and_bottom_have_opposite_spins": false}, "structure": {"cell": {"a": 6.348, "b": 3.846, "c": 11.4, "beta": 96.71}, "sites": [["Tl", "2e", 0.084, 0.25, 0.3122], ["Tl", "2e", 0.3501, 0.25, 0.6212], ["V", "2e", 0.7172, 0.25, 0.998], ["Se", "2e", 0.0638, 0.25, 0.8904], ["Se", "2e", 0.4442, 0.25, 0.1389], ["F", "2e", 0.6873, 0.25, 0.5402]], "relaxed_in": "r²SCAN", "starting_structure": "a calculated one, made by putting other elements into a structure from the Materials Project or the Crystallography Open Database and relaxing it with the learned potential PET-OMat"}, "ground_state": {"method": "r²SCAN", "program": "our DFT code", "energy_above_hull_meV_per_atom": 110, "magnetic_order": "ferromagnetic", "kind_of_order_is_decided_in_this_method": false}, "notes_on_the_results": {"notes": ["The remaining notes are on the crystal's structure and ground state.", "The crystal's relaxation began in space group P-3m1 with 6 atoms in the primitive cell, and didn't keep that symmetry.", "The magnetic order is undecided, since an order that lay near or below parallel spins in rougher runs has no final run on this structure.", "Without a U, the gap in r²SCAN of a compound with moments on an open d shell can be several times too narrow."]}, "run_times": {"this_property": ["Our DFT code, r²SCAN single point with density of states (24 atoms, 72 k-points, 375-point k-mesh for the density of states, spin-polarised): 97 s on 16 vCPUs (AMD EPYC)."]}}